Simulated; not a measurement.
{"formula": "Sr2Pt4Ge3P", "space_group": "P-4m2", "property": "relaxed structure and formation energy", "method": {"name": "r²SCAN", "program": "our DFT code", "known_error": "On alloys and other crystals with few anions or none in our tests, it missed measured formation enthalpies by 0.05 eV per atom and volumes by 1.5% on average. Its competing phases and elements may have used any of our builds. Put on one zero, their energies agreed within 0.13 meV per atom in nine of ten, but about one magnetic run in fifty ended in another state."}, "notes": ["A learned potential took the relaxation's first steps, and DFT finished it. No distortion of lower symmetry was looked for, except any that an order of spins or orbitals brings, so the crystal may be unstable against one.", "The values with spin–orbit coupling rest on a further run, with no atom moved. All the others leave it out. In our tests on six compounds, our DFT code and VASP differed by 0.01 eV per atom on average in the coupling's effect on the formation energy.", "The hull is built from a list of measured and predicted phases of these elements, in the same method. Most of those were relaxed by a learned potential and then loosely by DFT, which in a few left the potential's cell as it was.", "In our tests the cohesive energies of 22 transition metals missed by 0.4 eV per atom on average, and a compound carries its elements' errors in proportion.", "The states at the Fermi level are averaged over about 0.1 eV.", "A label such as Pt1 counts that element's sites, in the structure's order.", "Our list of phases has no other structure of this formula, so none was compared."], "structure": {"cell": {"a": 4.445, "c": 9.824}, "sites": [["Sr", "2g", 0, 0.5, 0.258], ["Pt", "1a", 0, 0, 0], ["Pt", "1b", 0.5, 0.5, 0], ["Pt", "2g", 0, 0.5, 0.6134], ["Ge", "1c", 0.5, 0.5, 0.5], ["Ge", "2g", 0, 0.5, 0.8746], ["P", "1d", 0, 0, 0.5]], "relaxed_in": "r²SCAN", "before_relaxation": {"source": "a calculated one from the Alexandria database", "space_group": "P-4m2", "cell": {"a": 4.463, "c": 9.961}, "sites": [["Sr", "2g", 0, 0.5, 0.2572], ["Pt", "1a", 0, 0, 0], ["Pt", "1b", 0.5, 0.5, 0], ["Pt", "2g", 0, 0.5, 0.6167], ["Ge", "1c", 0.5, 0.5, 0.5], ["Ge", "2g", 0, 0.5, 0.8735], ["P", "1d", 0, 0, 0.5]]}}, "values": {"formation_energy_eV_per_atom": -0.861, "energy_above_hull_meV_per_atom": 45, "cohesive_energy_eV_per_atom": 4.99, "band_gap_eV": 0.0, "states_at_fermi_level_per_eV_per_atom": 0.44, "unenhanced_sommerfeld_coefficient_mJ_per_K2_per_mol_of_atoms": 1.04, "density_g_per_cm3": 10.3, "volume_Å3_per_atom": 19.41, "magnetic_order": "none", "formation_energy_with_spin_orbit_eV_per_atom": -0.842, "band_gap_with_spin_orbit_eV": 0.0, "states_at_fermi_level_with_spin_orbit_per_eV_per_atom": 0.46, "dimensions_of_bonding": 3, "is_polar": false, "nearest_neighbours_Å": {"Pt–Ge": 2.49, "Pt–P": 2.49, "Sr–Ge": 3.25}, "neighbours": {"Sr": "6 Ge (2 at 3.25 and 4 at 3.40 Å), 2 P at 3.25 Å and 9 Pt (4 at 3.37, 4 at 3.39 and 1 at 3.49 Å) [1 more Ge at 3.77 Å]", "Pt1 and Pt2": "4 Ge at 2.54 Å, 4 Pt at 3.14 Å and 4 Sr at 3.37 Å", "Pt3": "3 Ge (2 at 2.49 and 1 at 2.57 Å), 2 P at 2.49 Å and 5 Sr (4 at 3.39 and 1 at 3.49 Å)", "Ge1": "4 Pt at 2.49 Å and 4 Sr at 3.25 Å", "Ge2": "5 Pt (4 at 2.54 and 1 at 2.57 Å) and 4 Sr at 3.40 Å [1 more Sr at 3.77 Å]", "P": "4 Pt at 2.49 Å and 4 Sr at 3.25 Å [distorted PPt₄Sr₄ triangular dodecahedron]"}, "shortest_distances_of_other_pairs_Å": {"Ge–Ge": 3.99}, "lowest_mixture_of_other_formulas": [{"formula": "SrPt2Ge2", "space_group": "P2_1/c", "share_of_atoms": 0.75, "formation_energy_eV_per_atom": -0.858, "structure_is_by_analogy": true}, {"formula": "SrPt4P6", "space_group": "C2/c", "share_of_atoms": 0.11, "formation_energy_eV_per_atom": -0.93, "structure_is_from": "the Materials Project"}, {"formula": "SrPtP", "space_group": "P2_13", "share_of_atoms": 0.09, "formation_energy_eV_per_atom": -1.261, "structure_is_by_analogy": true}, {"formula": "SrPt3P", "space_group": "P4/nmm", "share_of_atoms": 0.05, "formation_energy_eV_per_atom": -0.937, "structure_is_from": "our own calculations"}], "energy_above_that_mixture_meV_per_atom": 45}, "notes_on_the_results": {"notes": ["The formation energy is relative to fcc Sr (ferromagnetic in r²SCAN, unlike the real metal; the moments lower that metal by about 8 meV per Sr atom), fcc Pt, diamond Ge and black P (measured enthalpies usually start from red P or else from white P, which lies higher).", "No lower state came from starting with parallel or opposed spins."]}, "run_times": {"relaxation_and_ground_state": ["The learned potential PET-MAD, first guess at the structure, which DFT may not use (10 atoms): 13 s on 4 vCPUs (AMD EPYC).", "Our DFT code, r²SCAN single point, 9 runs (10 atoms): from 14 s (196 k-points, light settings) to 28 s (486 k-points) on 4 vCPUs (AMD EPYC), summing to 3.0 min.", "Our DFT code, r²SCAN single point, 3 runs (20 atoms, spin-polarised, light settings): from 18 s (98 k-points) to 38 s (128 k-points) on 16 vCPUs (AMD EPYC), summing to 75 s.", "Our DFT code, r²SCAN relaxation (10 atoms, 196 k-points, 4 steps): 27 s on 4 vCPUs (AMD EPYC).", "Our DFT code, r²SCAN single point with band energies (10 atoms, 256 k-points, bands at 126 k-points): 16 s on 16 vCPUs (AMD EPYC).", "Our DFT code, r²SCAN single point with density of states (10 atoms, 147 k-points, 1,176-point k-mesh for the density of states): 15 s on 16 vCPUs (AMD EPYC).", "Our DFT code, r²SCAN+SOC single point with density of states (10 atoms, 147 k-points, 1,176-point k-mesh for the density of states): 40 s on 16 vCPUs (AMD EPYC).", "Together these used 53 vCPU-minutes."]}}